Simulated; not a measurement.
{"formula": "C2H6O6Zn", "space_group": "P2_1/c", "property": "relaxed structure and formation energy", "method": {"name": "r²SCAN+rVV10", "program": "dft", "known_error": "On molecular and organic crystals with hydrogen in our tests, none with a Hubbard U, it put 14 formation energies 0.1 eV per atom below their measured enthalpies, and made volumes 5% too small, on average. Its competing phases and elements may have used any of our builds. Put on one zero, their energies agreed within 0.13 meV per atom in nine of ten, but about one magnetic run in fifty ended in another state."}, "notes": ["The hull is built from a list of measured and predicted phases of these elements, in the same method. Most of those were relaxed by a learned potential and then loosely by DFT, which in a few left the potential's cell as it was.", "The formation energy leaves out zero-point energy, which matters with so much hydrogen.", "An organic compound can lie far above the hull and still keep, since its bonds change only over high barriers.", "The groups are judged by their atoms' distances, and leave out bonds to metals.", "A label such as Zn1 counts that element's sites, in the structure's order.", "The formation energy is relative to hcp Zn, H₂ molecules, graphite and O₂ molecules.", "Our list of phases has no other structure of this formula, so none was compared.", "The gap in r²SCAN+rVV10 is typically 20 to 30% too narrow, by our tests."], "structure": {"cell": {"a": 8.564, "b": 6.955, "c": 9.286, "beta": 98.19}, "sites": [["Zn", "2a", 0, 0, 0], ["Zn", "2d", 0.5, 0, 0.5], ["H", "4e", 0.0356, 0.1543, 0.2719], ["H", "4e", 0.2044, 0.1027, 0.2316], ["H", "4e", 0.172, 0.0408, 0.6197], ["H", "4e", 0.2589, 0.6181, 0.4469], ["H", "4e", 0.2884, 0.1026, 0.9809], ["H", "4e", 0.4061, 0.7394, 0.7426], ["C", "4e", 0.1717, 0.6026, 0.07], ["C", "4e", 0.4771, 0.2043, 0.2135], ["O", "4e", 0.0615, 0.7152, 0.0886], ["O", "4e", 0.0949, 0.1296, 0.1901], ["O", "4e", 0.2173, 0.0122, 0.9225], ["O", "4e", 0.2827, 0.645, -0.0011], ["O", "4e", 0.4088, 0.406, 0.7914], ["O", "4e", 0.4181, 0.2449, 0.5871]], "relaxed_in": "r²SCAN+rVV10", "before_relaxation": {"source": "a measured one from the Crystallography Open Database", "space_group": "P2_1/c", "cell": {"a": 8.68, "b": 7.124, "c": 9.306, "beta": 97.66}, "sites": [["Zn", "2a", 0, 0, 0], ["Zn", "2d", 0.5, 0, 0.5], ["H", "4e", 0.034, 0.151, 0.266], ["H", "4e", 0.17, 0.1, 0.228], ["H", "4e", 0.176, 0.008, 0.601], ["H", "4e", 0.255, 0.577, 0.445], ["H", "4e", 0.275, 0.095, 0.969], ["H", "4e", 0.436, 0.714, 0.731], ["C", "4e", 0.1756, 0.6153, 0.063], ["C", "4e", 0.4647, 0.2228, 0.2248], ["O", "4e", 0.0634, 0.7212, 0.0785], ["O", "4e", 0.0872, 0.11, 0.1972], ["O", "4e", 0.2184, 0.0236, 0.9283], ["O", "4e", 0.2904, 0.6587, 0.0007], ["O", "4e", 0.403, 0.396, 0.7974], ["O", "4e", 0.4109, 0.228, 0.598]]}}, "values": {"formation_energy_eV_per_atom": -1.099, "energy_above_hull_meV_per_atom": 83, "cohesive_energy_eV_per_atom": 4.31, "band_gap_eV": 4.95, "gap_is_direct": false, "least_direct_gap_eV": 4.98, "density_g_per_cm3": 2.32, "volume_Å3_per_atom": 9.12, "magnetic_order": "none", "covalent_groups_of_non_metals_per_formula_unit": {"H2O": 2, "CHO2": 2}, "dimensions_of_bonding": 3, "is_polar": false, "nearest_neighbours_Å": {"H–O": 0.98, "H–C": 1.1, "C–O": 1.25, "Zn–O": 2.04}, "neighbours": {"Zn1 and Zn2": "6 O at 2.04 to 2.18 Å [ZnO₆ octahedron, angles 86 to 94°]", "H1, H4 and H5": "1 O at 0.98 to 0.99 Å, facing 1 O at 1.69 to 1.74 Å (O–H···O 165 to 178°)", "H2": "1 O at 0.98 Å, facing 1 O at 1.76 Å (O–H···O 170°)", "H3 and H6": "1 C at 1.10 Å", "C1 and C2": "1 H at 1.10 Å and 2 O at 1.25 to 1.27 Å (O–C–O 123 to 124°)", "O1, O4, O5 and O6": "1 C at 1.25 to 1.27 Å and 1 Zn at 2.05 to 2.18 Å (C–O–Zn 119 to 131°)", "O2 and O3": "2 H at 0.98 to 0.99 Å (107° apart) and 1 Zn at 2.04 to 2.09 Å"}, "lowest_mixture_of_other_formulas": [{"formula": "H2O", "space_group": "R-3", "share_of_atoms": 0.6, "formation_energy_eV_per_atom": -1.067, "structure_is_from": "the Materials Project"}, {"formula": "ZnCO3", "space_group": "R-3c", "share_of_atoms": 0.333, "formation_energy_eV_per_atom": -1.623, "structure_is_from": "the Materials Project"}, {"formula": "C", "share_of_atoms": 0.067}], "energy_above_that_mixture_meV_per_atom": 83}, "measured": ["Measured at 213 K: a = 8.680 Å, b = 7.124 Å, c = 9.306 Å and β = 97.66° (Merz et al., Chemical Communications, 2007; COD 7102783). The relaxed volume is 4.0% smaller. In the measured cell, the relaxed fractional coordinates put every atom but H within 0.21 Å of its measured place, and every H within 0.35 Å. A measured place of H is often rough, above all where it was found with X-rays, which hardly see H and put it too near the atom that it is bonded to.", "Measured: volume 9.51 Å³/atom (213 K, diffraction)."], "notes_on_the_results": {"notes": ["DFT reaches this structure both by itself and after a learned potential has taken the relaxation's first steps. No distortion of lower symmetry was looked for, except any that an order of spins or orbitals brings, so the crystal may be unstable against one.", "No moments survive from a start with parallel spins.", "The band gap is indirect, from Γ to the zone-boundary point k = (0, 0.5, 0). The least direct gap lies at Γ. Here k is in the reciprocal axes of the conventional cell."]}, "run_times": {"relaxation_and_ground_state": ["The learned potential PET-MAD, first guess at the structure, which DFT may not use (60 atoms): 35 s on 4 vCPUs (AMD EPYC).", "r²SCAN+rVV10 single point, 3 runs (60 atoms): from 16 s to 19 s (both of those: 16 k-points, spin-polarised) on 16 vCPUs (AMD EPYC), summing to 52 s.", "r²SCAN+rVV10 relaxation, 2 runs (60 atoms): 19 s (12 k-points, 9 steps) and 20 s (16 k-points, 8 steps) on 16 vCPUs (AMD EPYC).", "r²SCAN+rVV10 single point with band energies, 3 runs (60 atoms, 16 k-points): from 9 s (bands at 8 k-points) to 28 s (bands at 69 k-points) on 16 vCPUs (AMD EPYC), summing to 53 s.", "Together these used 41 vCPU-minutes."]}}